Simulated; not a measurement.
{"formula": "LiErO2", "space_group": "I4_1/amd", "property": "effective masses", "method": {"name": "r²SCAN without spin–orbit coupling or phonons, as the bare bands' conductivity masses, averaged over each edge's carriers at 300 K", "program": "Our DFT code and BoltzTraP2 26.3.1", "known_error": "We have no test with 4f electrons in the core, and in our tests against HSE06 with spin–orbit coupling, r²SCAN's mean masses were 8% off for the electrons of 12 semiconductors and 13% off for the holes of nine, which were mostly too light."}, "notes": ["A carrier's mass is the harmonic mean over directions.", "The distance to the next band is the least at one k-point, among the states within 0.1 eV of the edge.", "Real 4f levels, which are left out, can lie within the gap, and then take the place of a band edge.", "Values are capped at 50 mₑ. A heavier mass is only rough, and the interpolation's noise can make it far too light.", "Coordinates of k are in the reciprocal axes of the conventional cell.", "The remaining notes are on the crystal's structure and ground state.", "A real form can lie above another if it is made at high pressure or temperature. DFT can also misrank two forms, as r²SCAN puts rutile above anatase, and hcp Co above bcc.", "Er is calculated as trivalent, with its 4f electrons held in the core, so their moment and levels are left out. Its PAW file is pslibrary's, regenerated with an added f projector that was set by agreement with VASP.", "The gap in r²SCAN is usually too narrow, but the 4f levels that are left out, above all Pr's and Tb's, can really lie inside a wide gap, and make the real one narrower still."], "caution": "The crystal's structure or ground state is in some doubt; see the notes after the results.", "values": {"electron_mass_mₑ": 0.47, "electron_masses_by_direction_mₑ": {"in the ab plane": 0.55, "along c": 0.36}, "electron_density_of_states_mass_mₑ": 0.47, "effective_density_of_conduction_states_at_300_K_per_cm3": 8.1e+18, "conduction_bottom_at": "Γ", "distance_to_the_next_conduction_band_eV": 0.43, "hole_mass_mₑ": 0.9, "hole_masses_by_direction_mₑ": {"in the ab plane": 0.6, "along c": "over 50"}, "hole_density_of_states_mass_mₑ": 6.9, "effective_density_of_valence_states_at_300_K_per_cm3": 4.5e+20, "valence_top_at": "zone-boundary point k = (0, 0, 1)", "distance_to_the_next_valence_band_eV": 0.0}, "structure": {"origin_choice": 2, "cell": {"a": 4.384, "c": 10.214}, "sites": [["Li", "4a", 0, 0.75, 0.125], ["Er", "4b", 0, 0.25, 0.375], ["O", "8e", 0, 0.25, 0.1525]], "relaxed_in": "r²SCAN", "starting_structure": "a measured one from the Crystallography Open Database"}, "ground_state": {"method": "r²SCAN", "program": "our DFT code", "energy_above_hull_meV_per_atom": 18, "magnetic_order_without_4f_moments": "none"}, "notes_on_the_results": {"notes": ["Holes, whose edge lies at the zone-boundary point k = (0, 0, 1): 0.60 mₑ in the ab plane and 96 along c, with a harmonic mean of 0.90. Their density-of-states mass, with all bands and valleys, is 6.86 mₑ. Two bands meet at the edge.", "The remaining notes are on the crystal's structure and ground state.", "The crystal lies 18 meV per atom above another structure of this formula, one built by analogy with a form of LiDyO₂, in space group Pnma."]}, "run_times": {"this_property": ["Our DFT code, r²SCAN single point with band energies, 5 runs (8 atoms, 128 k-points): from 5 s (bands at 1 k-point) to 15 s (bands at 259 k-points) on 4 vCPUs (AMD EPYC), summing to 52 s.", "Our DFT code, r²SCAN single point with band energies, 2 runs (8 atoms, 128 k-points, bands at 320 k-points): 7 s each on 16 vCPUs (AMD EPYC).", "BoltzTraP2, band interpolation and Boltzmann transport (8 atoms, 5 bands, 809 irreducible k-points): 35 s on 4 vCPUs (Intel Xeon).", "Together these used 9.5 vCPU-minutes."]}}